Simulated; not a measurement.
{"formula": "CsRbSnCl4", "space_group": "I4mm", "property": "band gap", "method": {"name": "HSE06, without phonons or spin–orbit coupling, but for the values that name the coupling", "program": "dft", "known_error": "In our tests on 31 oxides and halides of Zn, Cd, Ga, In, Ge, Sn or Sb, HSE06's gap was nearly always narrower than the measured one, by 0.55 eV on average."}, "notes": ["The change that spin–orbit coupling makes to the gap is from HSE06 made self-consistent with it.", "If this is a halide perovskite, its gap with the coupling is far too narrow: in our tests by 0.5 eV with germanium, and in static cubic cells by 1.1 to 2.1 with tin and 1.5 with lead.", "Coordinates of k are in the reciprocal axes of the conventional cell."], "values": {"band_gap_eV": 2.07, "gap_type": "direct", "valence_top_at": "zone-boundary point k = (0.5, 0.5, 0)", "conduction_bottom_at": "zone-boundary point k = (0.5, 0.5, 0)", "least_direct_gap_eV": 2.07, "band_gap_with_spin_orbit_eV": 1.89, "least_direct_gap_with_spin_orbit_eV": 1.89}, "structure": {"cell": {"a": 5.468, "c": 16.849}, "sites": [["Cs", "2a", 0, 0, 0], ["Rb", "2a", 0, 0, 0.2783], ["Sn", "2a", 0, 0, 0.641], ["Cl", "2a", 0, 0, 0.4679], ["Cl", "2a", 0, 0, 0.8014], ["Cl", "4b", 0, 0.5, 0.1481]], "relaxed_in": "r²SCAN+rVV10", "starting_structure": "a calculated one from the Alexandria database"}, "ground_state": {"method": "r²SCAN+rVV10", "program": "dft", "energy_above_hull_meV_per_atom": 55, "band_gap_eV": 1.68, "band_gap_with_spin_orbit_eV": 1.5, "magnetic_order": "none"}, "run_times": {"this_property": ["HSE06 single point with band energies, 2 runs (7 atoms, bands at 2 k-points): 19 s (3×3×3 k-mesh) and 28 s (75 k-points) on 16 vCPUs (Intel Xeon).", "HSE06+SOC single point with band energies (7 atoms, 3×3×3 k-mesh, bands at 2 k-points): 1.8 min on 16 vCPUs (Intel Xeon).", "Together these used 41 vCPU-minutes."]}}